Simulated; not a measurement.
{"formula": "Ca5Ge3O11", "space_group": "P-1", "property": "point defect", "of": {"defect": "Ca on Ge's site", "site": ["Ge", "2i", 0.4542, 0.4263, 0.2675]}, "method": {"name": "r²SCAN supercell at one k-point, searched from several starting structures in PBEsol, corrected for its size, and set against HSE06's band edges", "program": "VASP 6.6.1, with our DFT code for the band edges and the permittivity, and pydefect 0.10.1 for the correction", "known_error": "This sort of defect wasn't checked systematically, but donors' levels deeper than 0.1 eV were 0.4 eV from measured ones on average, and anion vacancies' 0.6 eV, and localised holes were up to 0.8 eV too deep; formation energies were 0.5 eV off for Schottky and Frenkel pairs, nearly all in halides, and a like calculation of neutral oxygen vacancies was 0.8 eV off."}, "notes": ["The remaining notes are on the crystal's structure and ground state.", "The gap in r²SCAN is typically 20 to 30% too narrow, by our tests."], "caution": "Some of these results are doubtful; see the notes after them.", "structure": {"cell": {"a": 6.96, "b": 6.981, "c": 11.019, "alpha": 85.45, "beta": 84.47, "gamma": 77.53}, "sites": [["Ca", "2i", 0.0032, 0.0325, 0.2431], ["Ca", "2i", 0.0747, 0.4506, 0.7536], ["Ca", "2i", 0.2887, 0.7009, 0.0044], ["Ca", "2i", 0.318, 0.6743, 0.4931], ["Ca", "2i", 0.4596, 0.0947, 0.7681], ["Ge", "2i", 0.1939, 0.1828, 0.4636], ["Ge", "2i", 0.2059, 0.2142, 0.0159], ["Ge", "2i", 0.4542, 0.4263, 0.2675], ["O", "2i", 0.0107, 0.6859, 0.8946], ["O", "2i", 0.0251, 0.7118, 0.6051], ["O", "2i", 0.1319, 0.1533, 0.8766], ["O", "2i", 0.1645, 0.1579, 0.621], ["O", "2i", 0.248, 0.5779, 0.2117], ["O", "2i", 0.2834, 0.9664, 0.3873], ["O", "2i", 0.2924, 0.9941, 0.1025], ["O", "2i", 0.3658, 0.3414, 0.4237], ["O", "2i", 0.3742, 0.3612, 0.9633], ["O", "2i", 0.3991, 0.7788, 0.7956], ["O", "2i", 0.4085, 0.4274, 0.6696]], "relaxed_in": "r²SCAN", "starting_structure": "a measured one from the Crystallography Open Database"}, "values": {"host_band_gap_eV": 5.19, "stable_charges": [3, 2, 1, -1, -2], "further_charges_may_be_stable": true, "transition_levels": [{"charges": "+3/+2", "above_valence_band_eV": 0.29, "below_conduction_band_eV": 4.9}, {"charges": "+2/+1", "above_valence_band_eV": 1.38, "below_conduction_band_eV": 3.81}, {"charges": "+1/-1", "above_valence_band_eV": null, "below_conduction_band_eV": null}, {"charges": "-1/-2", "above_valence_band_eV": 2.78, "below_conduction_band_eV": 2.41, "kind": "hole localised at the defect"}], "formation_energy_with_fermi_level_at_valence_band_top_eV": {"+3": 0.82, "+2": 1.1, "+1": 2.48, "0": 4.01, "-1": 5.47, "-2": 8.25}, "formation_energy_with_fermi_level_in_mid_gap_eV": 2.87, "growth_for_these_energies": {"favours_the_defect": "most", "chemical_potentials_from_elements_at_0_K_eV": {"Ca": -5.84, "Ge": -3.53}, "in_equilibrium_with": ["the phases into which the crystal would decompose, in its place", "O₂ gas at 1000 K and 1 bar", "solid CaGeO₃ from the Materials Project", "solid Ca₂GeO₄ from the Materials Project"]}, "opposite_growth": {"chemical_potentials_from_elements_at_0_K_eV": {"Ca": -4.08, "Ge": 0.0}, "in_equilibrium_with": ["the phases into which the crystal would decompose, in its place", "elemental Ge", "solid CaGeO₃ from the Materials Project", "solid Ca₂GeO₄ from the Materials Project"], "adds_to_formation_energy_eV": 1.77}, "unpaired_electrons": {"+3": 1, "+2": 0, "+1": 1, "-1": 1, "-2": 0}, "capture_of_a_carrier": {"charge_before": -1, "captures": "electron", "zero_phonon_line_eV": 2.41, "relaxation_energy_eV": 1.31, "mean_phonon_energy_meV": 51, "huang_rhys_factor": 25.5, "classical_barrier_to_nonradiative_capture_eV": 0.23, "emission_peak_if_radiative_eV": 1.1, "emission_width_at_300_K_eV": 0.7}}, "ground_state": {"method": "r²SCAN", "program": "our DFT code", "energy_above_hull_meV_per_atom": 10, "magnetic_order": "none"}, "notes_on_the_results": {"notes": ["Charges from +4 to −2 were calculated, in a supercell of 114 atoms whose images lie 10.9 Å apart. There, at one mean-value k-point, away from Γ, VASP relaxed 24 defect structures with PBEsol, and then, with r²SCAN, the best at each charge that the defect held. A relaxation stops, often at its first step in the second functional, once it is predicted to gain under 4 meV more in the first or 8 meV in the second, and that gain is counted. One that runs out of steps may have up to 50 meV left. The size correction (after Kumagai and Oba) uses a static permittivity of 8.8 to 12.8 by axis. Of three sites it is on the one that is lowest at a charge of −2, by 0.35 and 0.78 eV in PBEsol. Its other charges were started only there, and on another site its levels may differ.", "Aligned by the mean electrostatic potential, HSE06's valence-band top lies 0.76 eV below r²SCAN's, and its conduction-band bottom 0.31 eV above r²SCAN's, whose gap is 4.11 eV with the supercell's settings. Unless it is said below, a deep level stays put while those edges move, so its depth changes by that edge's shift.", "The level (+1/−1) isn't settled, since if the localised hole comes out too deep, it comes out too near the valence band. The crossing (+1/−2) doesn't depend on that, and lies 1.92 eV above the valence-band top. At the level (−1/−2) the hole is localised on a single O (one with 4 Ca neighbours). Its energy is taken from the orbital that it empties, in the distorted cell with that orbital filled, since r²SCAN would spread it out, and moves with the valence-band top from r²SCAN to HSE06.", "At a charge of −2, it has 6 O at 2.17 to 2.63 Å, where Ge had 4 O at 1.72 to 1.87 Å, and lies 0.6 Å off the site, and 2 O atoms have moved 0.6 to 0.8 Å away from the defect's site. At a charge of +1, with one unpaired electron and 91% of the atoms' spin on two O, it has 6 O at 2.24 to 2.67 Å, where Ge had 4 O at 1.72 to 1.87 Å, and lies 0.7 Å off the site, and one O atom has moved 1.1 Å away from the defect's site, and two O have formed a bond of 1.51 Å. At a charge of +2, it has 5 O at 2.19 to 2.30 Å, where Ge had 4 O at 1.72 to 1.87 Å, and lies 0.9 Å off the site, and 2 O atoms have moved 1.1 to 1.3 Å off their sites, and two O have formed a bond of 1.50 Å. At a charge of +3, with one unpaired electron and 81% of the atoms' spin on two O, it has 5 O at 2.20 to 2.35 Å, where Ge had 4 O at 1.72 to 1.87 Å, and lies 0.9 Å off the site, and 2 O atoms have moved 1.3 Å off their sites, and two O have formed a bond of 1.38 Å. At a charge of −1 the defect has the localised hole. 71% of its orbital is on one O, with 16% on another O nearby. The first O's 4 bonds to Ca, of 2.17 to 2.30 Å, lengthen by between 0.06 and 0.13 Å. Farther out, one O at 2.81 Å moves most, by 0.32 Å inwards.", "These energies put the crystal 10 meV per atom above its competing phases of other formulas, which is within the functional's error, so it is taken as level with them, which narrows the chemical potentials' range or fixes them.", "At a charge of −1 the defect can capture an electron from the conduction-band bottom, which frees 2.41 eV. The atoms then move, by 3.0 amu^½ Å in mass-weighted distance, and give 1.31 eV to phonons, so the emission peaks at 1.10 eV. Of that relaxation, 0.35 eV is the correction for the cell's size, mostly for the ions' polarisation beyond it. The motion and its forces are only those within the cell. By the forces that set off that motion, the phonons' mean energy is 51 meV, and so the Huang–Rhys factor is 25. That makes the band 0.61 eV wide at half its height in the cold, and 0.70 eV at 300 K. The two states' parabolas cross 0.23 eV up, which is the classical barrier to capture without light. Any error in HSE06's gap passes into these energies. Stiff modes rule the phonons' mean energy, so the Huang–Rhys factor is a lower bound. The electron is taken from its band's edge, though by this method it first traps itself in this crystal, by 0.88 eV, which would lower the zero-phonon line by as much. In our tests in GaN, this method's emission peaks were 0.15 to 0.9 eV too low.", "That near the valence-band top, and at so high a charge, (+3/+2) may not lie in the gap at all, given the error of the correction for the cell's size.", "These further numbers aren't settled. A state at a charge of +4 isn't counted, since this method can't put a further, loosely held hole on the same footing as the trapped first one. If it is counted, then by r²SCAN's own states, at +4, +3, +2, +1, 0, −1 and −2, without the trapped one, (+4/+3) lies 0.14 eV above the valence-band top.", "By this method a hole also traps itself in the perfect crystal, by 1.06 eV, so no more than the rest of its depth binds it to the defect.", "These numbers aren't settled, and are only for information. Counted from the valence-band top, the runs put the level (+1/−1) at 1.50 eV.", "O₂ is taken as no richer than at 1000 K and 1 bar, and all else is at 0 K. With the Fermi level less than 1.07 eV below the conduction-band bottom its energy is below zero, so it would form until it had pushed the Fermi level back.", "The level (+3/+2) lies inside r²SCAN's own valence band, and would leave the gap if it moved with that edge to HSE06's. By this method, the last hole at a charge of +3 is bound hardly more deeply, if at all, than one that traps itself in the perfect crystal, which gains 1.06 eV with its self-interaction avoided. So it may belong or pass to the host, and that charge may not be stable. This Ca has no valence electron left to give once the defect's charge is −2, so at +2 the further holes are on the host's atoms. Only the nearest neighbours are listed, so longer bonds may be left out. HSE06 often makes so wide a gap too narrow, by a few tenths of an eV or, in the widest, by over 2 eV, so levels may lie further from one edge or both than is given, and one just inside the true gap may be missed. The edges' error also passes into the formation energies of charged states, and of those with a shallow or localised carrier."]}, "run_times": {"this_property": ["Our DFT code, r²SCAN single point (38 atoms, 18 k-points): 9 s on 16 vCPUs (AMD EPYC).", "Our DFT code, HSE06 single point with band energies (38 atoms, 12 k-points, bands at 2 k-points): 4.3 min on 16 vCPUs (AMD EPYC).", "Our DFT code, r²SCAN single point with band energies (38 atoms, 48 k-points, bands at 4 k-points): 20 s on 16 vCPUs (AMD EPYC).", "Our DFT code, r²SCAN DFPT Γ-point phonons, permittivity and Born charges with their ground state (38 atoms, 18 k-points, further k-points of its own for the field's response): 2.5 min on 16 vCPUs (AMD EPYC).", "pydefect, finite-size charge corrections, 38 runs: 3 to 10 s each on 4 vCPUs, summing to 2.4 min.", "Its runs, timed or not, include those on the perfect crystal, and any on an element, but not those behind its hull of competing phases."]}}